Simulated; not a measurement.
{"film": "amorphous In–Ga oxide (In:Ga = 3:1)", "defect": "an added O₂ molecule", "series": "O₂ molecules in amorphous In–Ga oxide (In:Ga = 3:1), from site to site", "method": "Plane-wave PAW DFT in our DFT code, at the one k-point (¼, ¼, ¼) and at the film's own fixed lattice. r²SCAN found the structures, with the middle of a smooth cutoff at 330 eV in the searches and then at 540 eV. HSE06, DD-PBE0 and HISS are single points at those structures, at 510 eV. DD-PBE0 has 1/ε∞ = 0.255 of exact exchange, by the film's calculated ε∞, and HISS is a double range-separated hybrid. An even number of electrons was relaxed without spin, and then tested for a lower magnetic state in r²SCAN, but not in the hybrids. \"HSE06, relaxed\" is no single point, but has each structure converged again in HSE06. At each charge DFT relaxed starting structures about the site. Where a first round of those gave a form of the wanted sort, with an even number of electrons, a learned potential proposed more. The lowest form of that sort was taken, which needn't be the lowest in the cell. Where hops were searched, it then settled, step by step, into any lower minimum that it reaches with its charge kept, either over less than 0.2 eV or, if that minimum is no hop away, by a way no higher than its lowest hop. The film wasn't annealed about it. The two added O stay bonded: as a molecule at 0, a superoxide at −1 and a peroxide at −2. Unlike other even forms, the molecule was relaxed with spin, as a triplet, and has to keep at least 1.4 of its spin of 2 on its own atoms. Two separate added O may lie lower, and so may the charge −4, as two oxide ions. The first starts lay within about 3.5 Å of the chosen O, and were followed wherever they relaxed to. No dispersion correction was added, which would lower a molecule's energy in the film. Its turning and rattling are treated as harmonic vibrations, which is crude in a wide void. A formation energy has the Fermi level at the same method's conduction edge, counts O from ½O₂ at rest, and has Kumagai and Oba's correction for a charge's images. A level (q/q′) is the Fermi level at which those charges' lowest forms tie. Unless they say otherwise, levels are counted from the same method's conduction edge in the perfect cell, with its atoms at rest, so a positive one is in the band. The valence edge is that cell's highest filled level, and a level under it means that the holes would rather be in the band. Two charges' forms may lie at different places, and what is calculated from both then includes the energy of that move. The edges are from a 2×2×2 mesh through Γ. Electrons that spread over more than a quarter of the atoms are the band's, and give no value. Atoms' charges and spins, lengths and harmonic wavenumbers are r²SCAN's, the last with all but the defect's own atoms held. A free energy adds the ideal gases, those atoms' modes and an O₂'s spin states, less the chosen O's three modes for each O of the film that those atoms include or replace, and no other change in the film's vibrations or edges. To see whether the glass itself had relaxed, each of r²SCAN's forms was undone and relaxed, which can miss a gain. A form one hop away wasn't, and may include one. It's the end of a hop that was recorded, and others may end lower. In, Ga and Zn count as bonded to O, F or N within 2.65, 2.35 and 2.5 Å, and to Cl within 0.35 more. Two anions are bonded within 2.1 Å, or 2.3 with Cl. A metal's count of O leaves out an added O₂. Its bond to O is broken or made if it passes that length by 0.15 Å on both sides. Coordinates are in Å from the middle of the defect's anions, or from the O that has most of a lone hole, as are a form's distances to the chosen site and to other forms. The film's change leaves out any atom that is added or taken out, with its bonds.", "film's_making": "The film is modelled by 8 cubic, periodic and stoichiometric cells of 180 atoms, with no surface and no hydrogen of their own. A learned potential cooled each from a melt, at 10 K/ps from 1,900 to 700 K, at no pressure. r²SCAN relaxed the cells to zero pressure, though a cube keeps a shear stress of about 1 GPa, and aged them: it put a vacancy (neutral, and +2) or a proton at each O, or a hydride beside each metal atom, relaxed, undid that and relaxed again, and kept any form that was over 0.04 eV lower with no O–O or metal–metal bond. A wider search can still find lower ones. A sputtered or ALD film isn't made so, and its structure may differ.", "known_errors": "At 30 sites of ten such defects in three compositions, r²SCAN's search was repeated with up to twice the starts and other random shakes. Of their 55 forms, 51 kept their energy within 0.05 eV. The other four differed by 0.3 to 0.5 eV (20 to 35% of r²SCAN's mean gap), two each way, so a search can miss a lower form. In cells four times as large, relaxed again in r²SCAN at the lower cutoff and with no new search, 55 formation energies moved by 0.13 eV, and 39 levels by 0.12 (root mean squares; both about 9% of that gap). Those of charged added O, of two holes and of two trapped electrons moved by up to 0.5. At the same structures, 16 r²SCAN levels differed in VASP by 0.04 eV, and 47 formation energies by 0.08 (root mean squares; 3 and 6% of that gap). From each method's conduction edge, 27 two-electron levels of added O, and of N, F or Cl in an O's place, lay on average 0.60 eV higher in r²SCAN than in the RPA with G₀W₀'s edge, and 0.42 higher in HSE06 (20 and 14% of G₀W₀'s gap). DD-PBE0's and HISS's differed from the RPA's by 2 and 4% of it (root mean squares).", "lab_check": "No energy or level of this defect in an amorphous film was compared with a measurement, so those and their trends with composition are unchecked. We found no sound measured energy of a peroxide of In, Ga or Zn. In crystals, the enthalpies of making Li₂O₂, SrO₂ and BaO₂ from their metals' oxides and O₂ were compared with measured ones, at 298 K and with r²SCAN's harmonic modes. HSE06's were too high by 0.29 eV for each added O (a root mean square; 49% of their size), which misses our bar of 0.2 eV, DD-PBE0's by 49%, HISS's by 41% and r²SCAN's by 27%. HSE06's changes between metals were off by 17% of the measured changes, within our bar of 50%. HSE06's gap of amorphous InGaZnO₄ is 21% under measured ones, and DD-PBE0's and HISS's are 8 to 9% over.", "cell": {"atoms": "In54 Ga18 O108", "side_Å": 13.21, "film's_density_g/cm³": 6.51}, "site": "cell 5, site 119, an O that was chosen beside its cell's widest void", "cell's_gap_eV": {"r²SCAN": 1.24, "HSE06": 2.21, "DD-PBE0": 2.95, "HISS": 3.14, "HSE06, relaxed": 2.24}, "calculated_static_permittivity_in_the_correction": 15.0, "charges": [{"charge": "0", "starting_structures": "28, of which 3 shared their charge with a band, or had another spin on the molecule", "it_is": "a triplet O₂ molecule", "bonds": ["O–O at 1.213 Å"], "its_anions": [{"atom": "O", "its_metals_(and_how_many_O_each_has)": "none", "Bader_charge_e": -0.02, "spin": 0.93}, {"atom": "O", "its_metals_(and_how_many_O_each_has)": "In at 2.49 Å (5 O)", "Bader_charge_e": -0.15, "spin": 0.81}], "from_the_chosen_site_Å": 4.73, "film's_change": {"furthest_move": "O by 0.29 Å"}, "atoms_within_3.5_Å_xyz": "O -0.59 -0.03 -0.12; O 0.59 0.03 0.12; O -0.42 -2.26 1.02; O 0.81 2.60 -0.26; O 0.78 -2.19 -1.51; In 2.13 -0.48 -1.77; O -1.95 1.42 1.51; O 0.57 0.70 -2.82; O -1.59 1.78 -1.90; O 1.51 1.47 2.24; In -1.48 -0.11 -2.76; Ga 0.20 2.49 -2.03; In -0.23 2.72 1.72; Ga 1.57 -0.26 2.82; In -1.32 -2.98 -0.70; O 2.35 -1.57 1.77; O -2.43 -1.58 -1.79; In 1.62 -3.00 0.47; O -0.13 -0.66 3.38; In 2.74 2.04 0.56", "its_own_atoms'_wavenumbers_cm⁻¹": [1499, 256, 228, 208, 194, 104], "formation_energy_eV": {"r²SCAN": 0.7, "HSE06": 1.19, "DD-PBE0": 1.18, "HISS": 1.12, "HSE06, relaxed": 1.18}, "to_add_for_a_free_energy_eV": {"against": "0.2 bar of O₂", "100 °C": 0.67, "250 °C": 0.91}}, {"charge": "−1", "starting_structures": "14, of which 2 shared their charge with a band, or had another spin on the molecule", "it_is": "a superoxide ion", "bonds": ["O–O at 1.320 Å"], "its_anions": [{"atom": "O", "its_metals_(and_how_many_O_each_has)": "In at 2.50 Å (5 O)", "Bader_charge_e": -0.31, "spin": 0.55}, {"atom": "O", "its_metals_(and_how_many_O_each_has)": "In at 2.18 Å (5 O)", "Bader_charge_e": -0.47, "spin": 0.37}], "from_the_chosen_site_Å": 5.0, "film's_change": {"furthest_move": "O by 0.33 Å"}, "atoms_within_3.5_Å_xyz": "O -0.64 0.02 -0.17; O 0.64 -0.02 0.17; In 1.85 -0.44 -1.58; O -0.66 -2.26 1.16; O 0.49 -2.27 -1.41; O 0.57 2.69 -0.12; O 0.34 0.78 -2.72; In -1.62 -0.11 -2.47; O -2.19 1.44 1.72; Ga -0.05 2.52 -1.88; O -1.86 1.85 -1.78; O 1.30 1.53 2.45; Ga 1.33 -0.25 2.91; In 2.47 2.02 0.68; In 1.37 -2.95 0.56; O 2.12 -1.61 1.95; In -0.46 2.71 1.86; In -1.55 -2.94 -0.57", "its_own_atoms'_wavenumbers_cm⁻¹": [1168, 417, 289, 272, 221, 118], "highest_filled_Kohn–Sham_level,_where_it's_over_the_valence_edge_and_lies_at_the_defect,_from_the_conduction_edge_eV": {"r²SCAN": -0.09, "HSE06": -1.2, "DD-PBE0": -1.96, "HISS": -2.29, "HSE06, relaxed": -1.14}, "formation_energy_eV": {"r²SCAN": 0.65, "HSE06": 0.92, "DD-PBE0": 0.57, "HISS": 0.34, "HSE06, relaxed": 0.88}, "of_which_the_images'_correction_in_r²SCAN_eV": 0.07, "to_add_for_a_free_energy_eV": {"against": "0.2 bar of O₂", "100 °C": 0.7}}, {"charge": "−2", "starting_structures": "40", "it_is": "a peroxide ion", "bonds": ["O–O at 1.501 Å"], "its_anions": [{"atom": "O", "its_metals_(and_how_many_O_each_has)": "Ga at 1.87 Å (3 O), Ga at 2.27 Å (3 O)", "Bader_charge_e": -0.68}, {"atom": "O", "its_metals_(and_how_many_O_each_has)": "Ga at 1.95 Å (3 O), In at 2.26 Å (5 O), In at 2.42 Å (5 O)", "Bader_charge_e": -0.76}], "from_the_chosen_site_Å": 2.65, "film's_change": {"furthest_move": "O by 2.30 Å", "move_over_0.5_Å": "5 O", "bonds_broken": "3 In–O and 2 Ga–O", "bonds_made": "4 In–O and 1 Ga–O"}, "atoms_within_3.5_Å_xyz": "O 0.12 -0.42 -0.61; O -0.12 0.42 0.61; Ga -0.60 1.72 -0.77; Ga 1.93 -0.91 -0.62; In -1.39 -0.96 1.88; O 2.59 0.48 0.39; O -0.37 -2.53 1.01; O -1.97 1.00 -1.76; In 1.60 1.17 2.13; O 0.68 2.48 -1.80; Ga -1.22 -2.81 -0.76; O -2.62 -1.76 -0.10; O -1.21 3.03 0.42; O -2.83 0.59 1.57; O 0.22 -2.80 -1.94; In -3.41 0.12 -0.54; O 2.44 -0.78 -2.33; O -0.31 1.41 3.15", "its_own_atoms'_wavenumbers_cm⁻¹": [855, 535, 436, 386, 277, 178], "formation_energy_eV": {"r²SCAN": 0.85, "HSE06": 0.99, "DD-PBE0": 0.33, "HISS": 0.0, "HSE06, relaxed": 0.92}, "of_which_the_images'_correction_in_r²SCAN_eV": 0.31, "to_add_for_a_free_energy_eV": {"against": "0.2 bar of O₂", "100 °C": 0.77}}], "between_the_charges'_forms_in_r²SCAN_Å": {"0 and −1": 0.3, "0 and −2": 4.2, "−1 and −2": 4.5}, "levels_from_the_conduction_edge_eV": {"(0/−2)": {"r²SCAN": 0.07, "HSE06": -0.1, "DD-PBE0": -0.42, "HISS": -0.56, "HSE06, relaxed": -0.13}, "(0/−1)": {"r²SCAN": -0.05, "HSE06": -0.28, "DD-PBE0": -0.61, "HISS": -0.78, "HSE06, relaxed": -0.3}, "(−1/−2)": {"r²SCAN": 0.19, "HSE06": 0.07, "DD-PBE0": -0.24, "HISS": -0.33, "HSE06, relaxed": 0.04}}, "correlation_energy_U,_the_second_electron's_level_less_the_first's_eV": {"r²SCAN": 0.24, "HSE06": 0.35, "DD-PBE0": 0.36, "HISS": 0.45, "HSE06, relaxed": 0.34}, "stablest_of_these_charges_at_the_conduction_edge,_before_any_hop": {"r²SCAN": "−1", "HSE06": "−1", "DD-PBE0": "−2", "HISS": "−2", "HSE06, relaxed": "−1"}, "those_methods_agree_on_it": false, "notes": ["At charge −1, in r²SCAN, the highest filled level lies over the conduction edge or within 0.3 eV of it, so in a larger cell the band may take its electrons."], "note_on_the_runs": "A run of rough relaxations has up to four, with the time of all and the steps of the longest.", "run_times": ["rough r²SCAN relaxations of a search, in our DFT code, 8 runs (180 to 182 atoms): 80 to 3,559 s each on 8 vCPUs (AMD EPYC, Intel Xeon).", "rough r²SCAN relaxations of a search, in our DFT code, 29 runs (180 to 182 atoms): 71 to 2,132 s each on 4 vCPUs (AMD EPYC, Intel Xeon).", "relaxations with a learned potential, and not DFT, 2 runs (182 atoms): 9 s each on one shared H100.", "r²SCAN relaxation and single point, in our DFT code (182 atoms): 1,000 s on 16 vCPUs (Intel Xeon).", "single points in HSE06, DD-PBE0, HISS, with the search for lower states, in our DFT code, 3 runs (182 atoms): 60 to 232 s each on one H100.", "HSE06 relaxation and single point, in our DFT code, 3 runs (182 atoms): 24 to 84 s each on one H100.", "r²SCAN force constants by finite differences, in our DFT code, 4 runs (180 to 182 atoms): 245 to 1,176 s each on 8 vCPUs (AMD EPYC).", "r²SCAN relaxation and single point, in our DFT code, 2 runs (182 atoms): 265 to 408 s each on 8 vCPUs (AMD EPYC).", "the molecule O₂ in each method, in our DFT code (2 atoms): 43 s on one H200.", "r²SCAN relaxation and single point, in our DFT code (180 atoms): 12 s on one H200.", "single points in HSE06, DD-PBE0, HISS, with the search for lower states, in our DFT code (180 atoms): 44 s on one H200.", "HSE06 relaxation and single point, in our DFT code (180 atoms): 26 s on one H200.", "single points in r²SCAN, HSE06, DD-PBE0, HISS, with the search for lower states, in our DFT code (180 atoms): 145 s on one H200.", "single points in HSE06, with the search for lower states, in our DFT code (180 atoms): 40 s on one H200."]}